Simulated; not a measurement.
{"property": "adsorption energy", "adsorbate": "N2H4", "adsorbate_name": "hydrazine", "adsorbate_formula": "H4N2", "surface": "bare wurtzite ZnO(10-10)", "series": ["Adsorption of N2H4 on the bare nonpolar faces of hexagonal semiconductors, changing the compound", "Adsorption of N2H4 on bare oxides, changing the oxide", "Adsorption of N2H4 on wurtzite ZnO(10-10), changing how the surface is ended"], "definition": "The energy of the slab with one adsorbate, less those of the relaxed clean slab and the free adsorbate, so that a negative one means binding. It has no zero-point, thermal or spin–orbit term.", "method": "Plane-wave PAW DFT, with a dipole correction and Gaussian smearing of 0.01 eV, extrapolated to none. r²SCAN+rVV10 relaxed the slabs at a cutoff of 570 eV with the Γ point. rev-vdW-DF2, RPBE-D3, HSE06-D3 and ωB97M-V are self-consistent single points on those structures, at 510 eV (570 for ωB97M-V). D3 is the dftd3 library's, with zero damping for RPBE and Becke–Johnson damping for HSE06. The free adsorbate is in a box, at Γ. The DFT code's cutoffs are the middle of a smooth edge, and its single points have its search for lower electronic states. The slab's runs have no spin, and that with the adsorbate was tested for a magnetic state.", "slab": "The slab was cut from the bulk crystal, with 4 bilayers, of which the lowest 2 are held. Its back is bare and relaxed. Its cell has 64 Zn and 64 O, and one adsorbate on one side, which is 0.75 per nm².", "search": "The learned potential PET-MAD with D3 proposed poses from 80 starts and 48 further moves. DFT took a few steps in 10 trials, and went on to relax 4. The search was for the whole molecule, and didn't look for its reactions, whose products may lie much lower. Starts were put in contact, so a barrier may lie between the gas and a structure here.", "known_errors": "Against 25 measured energies of small molecules on bare MgO, TiO₂ and ZnO, r²SCAN+rVV10 passed our check. It missed them by 0.12 eV on average (20% of their mean), always binding too strongly, and changes between like cases by 0.08 eV (23%). The other methods' errors in the energies were 9% in rev-vdW-DF2, 17% in RPBE-D3, 24% in HSE06-D3 and 19% in ωB97M-V. In 76 adsorptions of molecules on silicon and, less often, its oxide and nitride, mostly weak ones, the mean differences from our values corrected to CCSD(T) were 8% (0.05 eV) for r²SCAN+rVV10, 10% for rev-vdW-DF2, 12% for ωB97M-V, 15% for RPBE-D3 and 17% for HSE06-D3. In 70 random cases, two searches that were at least as thorough as this one differed by over 0.05 eV in five (by up to 1.2 eV, or about 50%), and in a sixth only one of them found a minimum with the molecule whole. So a lower structure is missed in a few per cent or more. In 25 cases, 1.3 to 2 times the area moved the energy by 0.02 eV on average (1%), and 0.19 at most. In 27 cases on nine crystalline faces, a slab half as thick again moved it by 0.01 eV on average (1%) and 0.08 at most, but on rutile TiO₂(110) the thickness moved it by up to 0.3 eV (12%).", "adsorption_energy_eV": {"r²SCAN+rVV10": -1.99, "rev-vdW-DF2": -1.83, "RPBE-D3": -1.91, "HSE06-D3": -1.85, "ωB97M-V": -1.92}, "agreement": "The 5 functionals agree on the sign. They span 0.16 eV, or 8% of r²SCAN+rVV10's value.", "log10_of_the_desorption_rate_per_s": {"about": "Only an estimate, which takes the binding energy for the barrier. Its prefactor of 1e15 per second is assumed, and could be off by two or three powers of ten. Each 0.1 eV of error in the energy is about another, and r²SCAN+rVV10 mostly binds too strongly, so the true rate is probably higher, and may lie outside the range. A reaction may come first.", "150 °C": {"r²SCAN+rVV10": -9, "range_over_the_functionals": [-9, -7]}, "300 °C": {"r²SCAN+rVV10": -2, "range_over_the_functionals": [-2, -1]}}, "in_r²SCAN+rVV10": {"geometry": {"about": "A bond here is a distance within 0.4 Å of the sum of two covalent radii, or 0.3 Å with H.", "binding": "2 of its N are each bonded to 1 Zn of the surface. It donates 2 hydrogen bonds.", "bonds_to_the_surface": {"adsorbate N (which had bonds to 2 H and 1 N) to surface Zn (which had bonds to 3 O)": {"ang": [2.13, 2.13], "bond_index_ICOBI": [0.21, 0.21]}}, "hydrogen_bonds_ang": [{"adsorbate N–H···O": 1.82}, {"adsorbate N–H···O": 1.83}], "height_of_its_lowest_N_over_the_outermost_O_ang": 1.57, "its_most_changed_bonds_free_and_adsorbed_ang": {"N–N": [[1.434, 1.477]], "N–H": [[1.011, 1.042], [1.015, 1.041], [1.011, 1.014], [1.015, 1.014]]}, "largest_move_in_the_slab_but_for_H_ang": {"Zn": 0.32}, "shortest_distance_to_its_periodic_images_ang": 9.32}, "parts_of_the_energy_eV": {"straining_the_slab": 0.57, "straining_the_adsorbate": 0.43, "joining_the_two_in_those_shapes": -2.99}, "rVV10's_term_within_the_whole_eV": -0.23, "bader_charges_e": {"net_on_the_adsorbate's_atoms": 0.16, "at_its_closest_bonds_before_and_after": {"adsorbate N (which had bonds to 2 H and 1 N)": [-0.69, -0.79], "surface Zn (which had bonds to 3 O)": [1.25, 1.27]}}, "dipole_of_the_free_adsorbate_debye": 1.91, "shift_of_the_vacuum_level_on_adsorption_eV": -1.05, "vibrations": {"about": "Harmonic and unscaled. The slab is fixed but for atoms bonded to the adsorbate (unless 6.5 or more times as heavy as their partner), so some modes are partly the slab's. The zero-point change is with all of it fixed. The adsorbed list has only modes with over 12% of their kinetic energy on the adsorbate. Modes against the surface are rough, and those under 100 cm⁻¹ aren't listed.", "free_per_cm": [3555, 3549, 3451, 3439, 1686, 1671, 1332, 1302, 1119, 990, 799, 427], "adsorbed_per_cm": [3531, 3507, 3053, 3013, 1662, 1644, 1453, 1291, 1201, 1189, 945, 619, 513, 416, 324, 253, 206, 206, 183, 144, 140, 128], "change_of_zero_point_energy_on_adsorption_eV": 0.1}, "other_relaxed_structures": [{"binding": "1 of its N is bonded to 1 Zn of the surface. It donates 1 hydrogen bond.", "closest_bonds": ["adsorbate N (which had bonds to 2 H and 1 N) to surface Zn (which had bonds to 3 O), 2.05 Å"], "energy_from_the_same_zero_eV": -1.61}], "structure": {"about": "In Å, from the slab's nearest atom, with z along the outward normal.", "cell_ang": [[12.903, 0.0, 0.0], [0.0, 10.392, 0.0], [0.0, 0.0, 26.0]], "adsorbate": ["N -0.82 2.15 1.55", "N -2.30 2.15 1.55", "H -0.49 2.33 2.49", "H -0.50 1.20 1.27", "H -2.61 2.35 2.49", "H -2.62 1.20 1.28"], "nearest_atoms_of_the_slab": ["O 0.00 0.00 0.00", "O -3.12 0.00 0.00", "Zn -0.04 3.27 -0.08", "Zn -3.08 3.27 -0.09", "Zn -1.56 0.61 -1.03", "O -1.56 2.55 -1.12", "Zn 1.65 0.61 -0.84", "Zn -4.77 0.61 -0.84", "O 1.62 2.57 -0.93", "O -4.73 2.57 -0.93", "Zn 0.05 -1.82 -0.39", "O -3.16 5.15 -0.02", "O 0.04 5.15 -0.02", "Zn -3.16 -1.82 -0.39"]}}, "orbital_levels_from_the_vacuum_eV": {"about": "A thin slab's edges differ from a thick crystal's, and may be those of either face. An empty level within 1.2 eV of the vacuum is left out.", "r²SCAN+rVV10": {"clean_slab_over_the_whole_zone": {"highest_filled": -5.9, "lowest_empty": -4.64}, "free_adsorbate": {"highest_filled": -6.03}, "with_the_adsorbate_on_the_mesh": {"highest_filled": -4.86, "lowest_empty": -3.58, "shares_of_those_on_the_adsorbate": [0.0, 0.01]}}, "HSE06": {"clean_slab_over_the_whole_zone": {"highest_filled": -6.7, "lowest_empty": -4.16}, "free_adsorbate": {"highest_filled": -6.9}, "with_the_adsorbate_on_the_mesh": {"highest_filled": -5.67, "lowest_empty": -3.11, "shares_of_those_on_the_adsorbate": [0.0, 0.01]}}}, "runs_below": "They are those on the slab with its adsorbate, and any that ran out of memory. The references' had like inputs, and are left out with their warnings. The first steps were stopped after six on purpose, which the DFT code can call a failure.", "run_times": ["search for poses with the learned potential PET-MAD-S 1.6.0 and D3 (134 atoms): 1,626 s on 16 vCPUs (AMD EPYC).", "r²SCAN+rVV10 first steps from several poses in the DFT code, 3 runs (134 atoms): 169 to 653 s each on 8 vCPUs (AMD EPYC, Intel Xeon).", "r²SCAN+rVV10 relaxation, 2 runs (134 atoms): 124 to 185 s each on 8 vCPUs (Intel Xeon).", "r²SCAN+rVV10 forces at displaced structures, for vibrations, in the DFT code (134 atoms): 1,128 s on 8 vCPUs (AMD EPYC).", "r²SCAN+rVV10 single point, 2 runs (134 atoms): 177 to 178 s each on 8 vCPUs (AMD EPYC).", "rev-vdW-DF2 and RPBE single points (134 atoms): 55 s on 8 vCPUs (Intel Xeon).", "HSE06 single point (134 atoms): 564 s on 8 vCPUs (Intel Xeon).", "ωB97M-V single point (134 atoms): 1,499 s on 8 vCPUs (Intel Xeon)."]}